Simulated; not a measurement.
{"material": "amorphous Hf₄₂Al₃₄Ta₂₄ oxide", "family": "optical oxide films and glasses", "design": {"base": "Hf", "second": "Ta", "second_percent": 24, "third": "Al", "third_percent": 34, "fourth": null, "fourth_percent": 0}, "nominal_atomic_percent": {"Al": 11.53, "Hf": 14.24, "O": 66.1, "Ta": 8.14}, "method": "One cell of this glass, which learned potentials quenched from the melt and DFT then relaxed. One cell's values scatter about the glass's. Springs kept the hot anions from pairing. So fast a quench leaves more disorder than a real glass has, and the composition may really crystallise or unmix. VASP then calculated the cells in r²SCAN+rVV10 at one k-point, without spin. A cell counts as relaxed if no force is over 0.15 eV/Å. A learned potential proposes how the ions follow a strain or a field, and directions in which it slides are pinned. That can leave one cell's modulus a fifth too high. The moduli are Voigt's averages, an upper bound. Neighbours are counted within 1.32 times the cation's usual distance to its three nearest anions, and their means are over the cations. The mean bond length averages each kind of bond's median. The formation energy is from the elements' crystals and molecules, whose runs had their own cutoff and k-meshes, with no correction. The electrons' responses are plain r²SCAN's. The spectrum is of independent electrons on a finer mesh, with the empty bands raised by HSE06's shift. Tauc's line is fitted where α is 30,000 to 200,000 per cm, and no gap is given where it ends well below the cells' lowest transitions. The index is at 633 nm, from ε∞ in a finite field, with that spectrum's dispersion.", "check_against_measurements": {"summary": "Against measurements on dense films and bulk glasses of oxides and oxynitrides, this method's mean error, and its root-mean-square error in a change, were: density 1% low and 5% (45 cases); Young's modulus 18% low and 21% (29 cases); index 1% high and 3% (34 cases); dielectric constant κ 3% low and 37% (76 cases); Tauc gap 13% low and 23% (31 cases, and 1 with no value). Over amorphous materials of all sorts, they were 1% high and 2% for 50 bond lengths, and 1% high and 13% for 53 coordination numbers. No formation energy or thermal conductivity was compared.", "properties": {"density": {"bar": "met", "least_change_taken_as_resolved": "12%"}, "Young's modulus": {"bar": "missed, with an error in a change of 21% (23% among films), against a bar of 11% and 64% for predicting no change", "least_change_taken_as_resolved": "26%"}, "refractive index": {"bar": "missed, with an error in a change of 4.1% among films, against a bar of 3.5% and 19% for predicting no change", "least_change_taken_as_resolved": "7%"}, "dielectric constant κ": {"bar": "missed, with an error in a change of 37% (45% among films), against a bar of 15% and 90% for predicting no change", "least_change_taken_as_resolved": "57%"}, "Tauc gap": {"bar": "missed, with an error in a change of 23%, against a bar of 9% and 39% for predicting no change", "least_change_taken_as_resolved": "26%"}, "mean bond length": {"bar": "missed, with an error in a change of 2.7% among films, against a bar of 2% and 22% for predicting no change", "least_change_taken_as_resolved": "4%"}, "mean coordination number": {"bar": "missed, with an error in a change of 13% (15% among films), against a bar of 10% and 69% for predicting no change", "least_change_taken_as_resolved": "17%"}}}, "atoms_in_the_cell": {"Al": 12, "Hf": 15, "O": 68, "Ta": 8}, "density_g_per_cm3": 7.381, "youngs_modulus_gpa": 130.52, "mean_coordination": 5.6, "mean_bond_length_angstrom": 1.981, "formation_energy_ev_per_atom": -3.398, "static_dielectric_constant": 15.866, "refractive_index": 1.993, "tauc_gap_ev": 4.943, "bulk_modulus_gpa": 85.429, "shear_modulus_gpa": 52.402, "electronic_dielectric_constant": 3.855, "hse06_gap_between_levels_at_gamma_ev": 5.006, "failures": [], "structure_from_the_learned_potential": {"cubic_cell_side_angstrom": 10.761, "positions_angstrom": {"Al": [[4.691, 7.107, 2.832], [4.273, 8.206, 5.961], [3.075, 0.852, 0.282], [5.851, 0.106, 5.381], [7.747, 1.242, 10.571], [10.593, 5.841, 5.072], [7.97, 0.049, 7.648], [5.917, 6.198, 0.093], [4.506, 1.964, 2.9], [8.335, 4.329, 0.132], [7.892, 9.302, 10.515], [5.544, 2.846, 0.194]], "Hf": [[3.584, 10.009, 3.353], [9.575, 0.558, 4.184], [9.95, 5.448, 8.108], [10.078, 8.835, 6.514], [7.099, 7.391, 8.136], [10.115, 2.03, 6.871], [1.518, 2.664, 4.044], [4.786, 1.292, 8.088], [0.677, 8.541, 3.206], [2.989, 8.389, 0.554], [0.014, 10.577, 0.599], [2.783, 5.643, 4.565], [7.58, 3.776, 7.352], [3.003, 4.867, 0.927], [0.266, 2.902, 1.149]], "O": [[3.692, 10.215, 1.243], [5.645, 3.329, 7.78], [10.013, 4.438, 0.528], [1.111, 6.852, 4.288], [6.35, 6.374, 3.117], [7.422, 10.269, 4.623], [5.017, 4.528, 0.359], [10.001, 9.139, 4.606], [9.609, 8.977, 10.713], [8.318, 8.86, 7.518], [5.461, 7.625, 7.096], [3.282, 2.763, 7.242], [0.984, 4.679, 8.177], [8.626, 2.212, 5.127], [3.607, 5.554, 2.767], [8.066, 10.66, 9.39], [7.24, 10.529, 0.919], [4.483, 9.75, 5.25], [1.76, 3.803, 2.302], [9.586, 1.425, 0.259], [7.935, 8.398, 2.497], [1.061, 7.947, 9.361], [2.967, 1.321, 3.462], [3.659, 7.879, 9.382], [10.581, 2.184, 3.013], [5.024, 1.657, 5.767], [6.3, 0.065, 7.137], [0.904, 9.706, 7.249], [9.492, 6.657, 9.62], [8.437, 4.251, 9.135], [0.687, 2.023, 8.358], [3.682, 10.369, 7.894], [1.799, 6.426, 0.565], [1.45, 1.182, 0.919], [5.756, 3.125, 3.144], [1.774, 9.817, 4.116], [7.936, 5.86, 7.281], [4.243, 2.089, 1.16], [8.375, 4.315, 2.82], [6.888, 7.967, 10.08], [5.953, 1.514, 9.778], [10.452, 6.782, 6.626], [10.231, 10.318, 2.465], [3.909, 5.3, 6.49], [4.617, 7.058, 0.941], [7.974, 1.269, 2.908], [7.512, 5.766, 0.779], [3.432, 3.639, 4.579], [6.594, 3.929, 5.444], [7.322, 2.889, 0.496], [0.465, 1.445, 5.299], [5.72, 6.013, 9.051], [10.012, 6.987, 1.866], [2.908, 7.714, 7.022], [2.963, 8.14, 2.596], [1.798, 3.547, 10.608], [9.589, 3.982, 6.689], [0.985, 4.466, 5.0], [9.077, 6.245, 4.319], [2.16, 10.137, 10.064], [8.263, 1.911, 7.801], [3.264, 5.009, 9.196], [4.156, 7.132, 4.618], [1.023, 8.778, 1.157], [9.371, 0.103, 6.484], [3.353, 1.777, 9.525], [5.408, 8.842, 2.859], [5.397, 0.493, 3.403]], "Ta": [[10.749, 7.263, 0.119], [2.09, 3.228, 8.718], [7.531, 2.971, 3.705], [6.924, 9.953, 2.769], [4.747, 3.519, 5.987], [2.294, 9.174, 8.363], [4.024, 6.36, 8.212], [8.137, 6.401, 2.7]]}}, "structure_relaxed_by_dft": {"cubic_cell_side_angstrom": 10.759, "positions_angstrom": {"Al": [[4.674, 7.112, 2.83], [4.275, 8.206, 5.962], [3.066, 0.864, 0.289], [5.849, 0.105, 5.384], [7.763, 1.244, 10.563], [10.586, 5.83, 5.079], [7.973, 0.048, 7.652], [5.922, 6.204, 0.099], [4.506, 1.971, 2.9], [8.346, 4.339, 0.137], [7.888, 9.297, 10.529], [5.557, 2.845, 0.203]], "Hf": [[3.578, 10.006, 3.351], [9.595, 0.554, 4.162], [9.945, 5.449, 8.111], [10.044, 8.825, 6.5], [7.105, 7.376, 8.15], [10.125, 2.019, 6.866], [1.519, 2.663, 4.032], [4.79, 1.302, 8.092], [0.667, 8.534, 3.202], [2.969, 8.373, 0.549], [0.054, 10.564, 0.562], [2.776, 5.648, 4.573], [7.592, 3.768, 7.349], [3.016, 4.863, 0.936], [0.258, 2.905, 1.142]], "O": [[3.671, 10.212, 1.229], [5.66, 3.315, 7.771], [10.036, 4.487, 0.507], [1.102, 6.85, 4.301], [6.337, 6.384, 3.117], [7.407, 10.263, 4.621], [5.032, 4.526, 0.365], [9.99, 9.144, 4.593], [9.598, 8.962, 10.745], [8.292, 8.861, 7.517], [5.461, 7.627, 7.105], [3.298, 2.77, 7.243], [0.984, 4.677, 8.173], [8.642, 2.212, 5.122], [3.596, 5.56, 2.771], [8.083, 10.647, 9.394], [7.233, 10.54, 0.912], [4.487, 9.747, 5.248], [1.762, 3.797, 2.299], [9.604, 1.427, 0.254], [7.926, 8.399, 2.48], [1.074, 7.945, 9.406], [2.971, 1.32, 3.461], [3.657, 7.892, 9.378], [10.571, 2.199, 3.009], [5.01, 1.649, 5.751], [6.298, 0.091, 7.14], [0.882, 9.674, 7.249], [9.468, 6.689, 9.595], [8.43, 4.265, 9.139], [0.702, 2.019, 8.357], [3.672, 10.375, 7.9], [1.798, 6.413, 0.58], [1.452, 1.199, 0.945], [5.768, 3.118, 3.143], [1.777, 9.801, 4.128], [7.931, 5.846, 7.274], [4.241, 2.093, 1.159], [8.398, 4.317, 2.797], [6.872, 7.964, 10.097], [5.967, 1.519, 9.779], [10.438, 6.782, 6.624], [10.268, 10.33, 2.451], [3.923, 5.302, 6.488], [4.6, 7.042, 0.938], [7.984, 1.256, 2.9], [7.519, 5.774, 0.782], [3.429, 3.642, 4.572], [6.606, 3.909, 5.438], [7.341, 2.892, 0.501], [0.467, 1.441, 5.286], [5.718, 6.007, 9.056], [10.014, 6.996, 1.905], [2.907, 7.711, 7.017], [2.96, 8.132, 2.587], [1.794, 3.549, 10.612], [9.601, 3.973, 6.698], [0.985, 4.457, 4.998], [9.06, 6.238, 4.336], [2.099, 10.166, 10.063], [8.285, 1.904, 7.809], [3.267, 5.008, 9.2], [4.15, 7.138, 4.616], [1.015, 8.764, 1.158], [9.37, 0.094, 6.483], [3.36, 1.779, 9.529], [5.39, 8.844, 2.844], [5.393, 0.497, 3.39]], "Ta": [[10.733, 7.239, 0.131], [2.102, 3.237, 8.727], [7.552, 2.969, 3.699], [6.913, 9.961, 2.761], [4.753, 3.515, 5.975], [2.287, 9.179, 8.363], [4.028, 6.369, 8.208], [8.132, 6.407, 2.708]]}}, "run_times": ["melt and quench on the learned potential PET-MAD-S 1.6 (with VASP's single points, to correct its pressure), 6 runs (100 to 103 atoms): 6,403 to 7,068 s each on 4 vCPUs (AMD EPYC).", "r²SCAN+rVV10 relaxation in VASP, 6 runs (100 to 103 atoms): 319 to 716 s each on 16 vCPUs (AMD EPYC, Intel Xeon).", "r²SCAN response to a field in VASP, 4 runs (100 to 103 atoms): 812 to 1,871 s each on 16 vCPUs (AMD EPYC, Intel Xeon).", "r²SCAN+rVV10 force constants in VASP, 4 runs (100 to 103 atoms): 735 to 904 s each on 16 vCPUs (AMD EPYC).", "r²SCAN+rVV10 elastic constants in VASP, 5 runs (100 to 103 atoms): 893 to 1,681 s each on 16 vCPUs (AMD EPYC).", "HSE06 levels in VASP, 4 runs (100 to 103 atoms): 179 to 227 s each on 16 vCPUs (AMD EPYC, Intel Xeon).", "r²SCAN optical spectrum in VASP, 4 runs (100 to 103 atoms): 472 to 855 s each on 16 vCPUs (AMD EPYC, Intel Xeon).", "r²SCAN+rVV10 elastic constants in VASP, with no result: 993 s on 16 vCPUs (AMD EPYC)."]}